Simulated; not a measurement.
{"formula": "Rb2CaZnF6", "space_group": "Fm-3m", "property": "band gap", "method": {"name": "HSE06, without phonons or spin–orbit coupling, but for the values that name the coupling", "program": "dft"}, "structure": {"cell": {"a": 8.54}, "sites": [["Rb", "8c", 0.25, 0.25, 0.25], ["Ca", "4a", 0, 0, 0], ["Zn", "4b", 0.5, 0.5, 0.5], ["F", "24e", 0.2613, 0, 0]], "relaxed_in": "r²SCAN", "starting_structure": "a calculated one from the Alexandria database"}, "values": {"band_gap_eV": 8.0, "gap_type": "indirect", "valence_top_at": "L", "conduction_bottom_at": "Γ", "least_direct_gap_eV": 8.37, "least_direct_gap_at": "Γ", "band_gap_with_spin_orbit_eV": 7.99}, "ground_state": {"method": "r²SCAN", "program": "dft", "energy_above_hull_meV_per_atom": 0, "band_gap_eV": 6.37, "magnetic_order": "none"}, "notes_on_the_results": {"notes": ["The gap with spin–orbit coupling is HSE06's, less the 0.01 eV that the coupling takes from the gap in r²SCAN on this structure."], "on_the_method": {"known_error": "In our tests on 19 halides to which it gave over 6 eV, HSE06 was 2 eV narrower than the measured gap on average."}}, "run_times": {"this_property": ["HSE06 single point with band energies (10 atoms, 3×3×3 k-mesh, bands at 4 k-points): 9 s on 16 vCPUs (AMD EPYC).", "r²SCAN+SOC single point with band energies (10 atoms, 4×4×4 k-mesh, with a search for the band edges over many further k-points): 7 s on 16 vCPUs (AMD EPYC).", "Together these used 4.3 vCPU-minutes.", "Of these, the runs added for a study of the band edges with spin–orbit coupling (methods run: r²SCAN+SOC) used 1.9 vCPU-minutes.", "A calculation may also rest on runs that weren't added for it."]}}